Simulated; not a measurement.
{"formula": "PaZrMoO6", "space_group": "P-31c", "property": "relaxed structure and formation energy", "method": {"name": "r²SCAN+U (U = 2.7 eV on Mo)", "program": "our DFT code", "known_error": "On oxides and halides with a U in our tests, it missed measured formation enthalpies by 0.03 eV per atom and volumes by 1% on average."}, "notes": ["A learned potential took the relaxation's first steps, and DFT finished it. No distortion of lower symmetry was looked for, except any that an order of spins or orbitals brings, so the crystal may be unstable against one.", "The values with spin–orbit coupling rest on a further run, with no atom moved and the spins started along c. All the others leave it out. With Pa to Cm we haven't tested the coupling's effect on the formation energy against measurement, and it can differ much between functionals and between programs.", "The hull is built from a list of measured and predicted phases of these elements, in the same method. Most of those were relaxed by a learned potential and then loosely by DFT, which in a few left the potential's cell as it was.", "The energies of the metals with a U, and of O₂, F₂ and Cl₂, each have a shift that is fitted to measured formation enthalpies.", "Through its 6 O, Pa shares edges with 3 Zr, and corners with 6 Mo. Through its 6 O, Zr shares edges with 3 Pa, and corners with 6 Mo. Through its 6 O, Mo shares corners with 6 Pa and 6 Zr.", "Our list of phases has no other structure of this formula, so none was compared.", "Few compounds of Pa have been made, so a missing competing phase is likelier than usual.", "In r²SCAN+U, our DFT code puts Mo₂O₃, of which our lists have no measured sample, 0.2 eV per Mo below a mixture of Mo and MoO₂, with the metal at its fitted energy. VASP, whose U acts on other orbitals, puts it 0.1 eV above. So the energy of a reaction in which trivalent Mo changes its valence is unsure by a few tenths of an eV per Mo, which can bear on the energy above the hull. The U also works against Mo–Mo bonds, and removes the pairs of MoO₂'s measured structure.", "Protactinium has no stable isotope, so this crystal is radioactive.", "The gap in r²SCAN+U may be too narrow, but a U on Mo or W can also open a gap in a crystal that is really a metal.", "r²SCAN+U can choose the wrong magnetic order, or give one to a crystal that really has none."], "structure": {"cell": {"a": 5.62, "c": 8.694}, "sites": [["Pa", "2c", "1/3", "2/3", 0.25], ["Zr", "2d", "2/3", "1/3", 0.25], ["Mo", "2b", 0, 0, 0], ["O", "12i", 0.0107, 0.3401, 0.629]], "relaxed_in": "r²SCAN+U (U = 2.7 eV on Mo)", "before_relaxation": {"source": "a calculated one from the Alexandria database", "space_group": "P-31c", "cell": {"a": 5.663, "c": 8.907}, "sites": [["Pa", "2c", "1/3", "2/3", 0.25], ["Zr", "2d", "2/3", "1/3", 0.25], ["Mo", "2b", 0, 0, 0], ["O", "12i", 0.0083, 0.3402, 0.6302]]}}, "values": {"formation_energy_eV_per_atom": -3.18, "energy_above_hull_meV_per_atom": 173, "band_gap_eV": 2.57, "gap_is_direct": false, "least_direct_gap_eV": 2.64, "density_g_per_cm3": 7.18, "volume_Å3_per_atom": 13.21, "magnetic_order": "antiferromagnetic", "kind_of_order_is_decided_in_this_method": true, "net_moment_μB_per_formula_unit": 0.0, "formation_energy_with_spin_orbit_eV_per_atom": -3.192, "band_gap_with_spin_orbit_eV": 2.52, "dimensions_of_bonding": 3, "is_polar": false, "nearest_neighbours_Å": {"Zr–O": 2.11, "Pa–O": 2.18, "Mo–O": 2.19}, "neighbours": {"Pa": "6 O at 2.18 Å [PaO₆ octahedron, angles 80 to 99°]", "Zr": "6 O at 2.11 Å [ZrO₆ octahedron, angles 82 to 97°]", "Mo": "6 O at 2.19 Å [MoO₆ octahedron, angles 84 to 96°]", "O": "1 Zr at 2.11 Å, 1 Pa at 2.18 Å and 1 Mo at 2.19 Å"}, "shortest_distances_of_other_pairs_Å": {"Pa–Zr": 3.24, "Pa–Mo": 3.91, "Zr–Mo": 3.91}, "lowest_mixture_of_other_formulas": [{"formula": "Pa2O5", "space_group": "R-3m", "share_of_atoms": 0.389, "formation_energy_eV_per_atom": -3.954, "structure_is_from": "our own calculations"}, {"formula": "ZrO2", "space_group": "P2_1/c", "share_of_atoms": 0.333, "formation_energy_eV_per_atom": -3.841, "structure_is_from": "the Materials Project"}, {"formula": "Mo2O3", "space_group": "R-3c", "share_of_atoms": 0.278, "formation_energy_eV_per_atom": -1.926, "structure_is_by_analogy": true}], "energy_above_that_mixture_meV_per_atom": 173}, "notes_on_the_results": {"notes": ["The formation energy is relative to tetragonal Pa, ω-Zr (not its usual form), Mo's fitted energy and O₂'s fitted energy.", "Occupations of the d shells' natural orbitals, out of 1 for each spin, with U = 2.7 eV on Mo: Mo, majority 0.98 × 3, 0.28 × 2 and minority 0.23 × 2, 0.08 × 3.", "The band gap is indirect, from a point near k = (0.66, −0.31, 0.42) to L. The least direct gap lies at a point near k = (0.62, −0.25, 0.47). Here k is in the reciprocal axes of the conventional cell."]}, "run_times": {"relaxation_and_ground_state": ["The learned potential PET-MAD, first guess at the structure, which DFT may not use (18 atoms): 12 s on 4 vCPUs (Intel Xeon).", "Our DFT code, r²SCAN+U single point, 5 runs (18 atoms): from 18 s (48 k-points, light settings) to 39 s (48 k-points, spin-polarised) on 4 vCPUs (Intel Xeon), summing to 2.3 min.", "Our DFT code, r²SCAN+U single point, 7 runs (spin-polarised): from 17 s (18 atoms, 245 k-points) to 83 s (72 atoms, 16 k-points, light settings) on 16 vCPUs (Intel Xeon), summing to 3.7 min.", "Our DFT code, r²SCAN+U relaxation (18 atoms, 48 k-points, spin-polarised, 6 steps): 33 s on 16 vCPUs (Intel Xeon).", "Our DFT code, r²SCAN+U single point with band energies, 3 runs (18 atoms, 245 k-points, spin-polarised): from 20 s (bands at 75 k-points) to 44 s (bands at 55 k-points) on 16 vCPUs, summing to 1.7 min.", "Our DFT code, r²SCAN+U single point with band energies (18 atoms, 24 k-points, bands at 14 k-points, spin-polarised): 35 s on 4 vCPUs (Intel Xeon).", "Our DFT code, r²SCAN+U+SOC single point with band energies (18 atoms, 24 k-points, bands at 14 k-points): 58 s on 16 vCPUs (Intel Xeon).", "Together these used 2.0 vCPU-hours."]}}